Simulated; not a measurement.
{"material": "amorphous Bi₅₈Nb₄₂ oxide", "nominal_atomic_percent": {"Bi": 19.86, "Nb": 14.38, "O": 65.75}, "how_its_cells_were_made": "The learned potential PET-MAD-S 1.6 cooled 6 melts of about 99 atoms (starting temperature 3700 to 4300 K) at 81 to 94 K/ps, with its pressure corrected to DFT's, to 45% of their starting temperature, and then to 300 K in a few ps. VASP, in r²SCAN+rVV10 without spin, then relaxed each glass's atoms and volume at 0 K. Springs kept the hot anions from pairing. So fast a quench leaves more disorder than a real glass has, and the composition may really crystallise or unmix.", "cell": "Number 1 of 6. One cell's values scatter about the glass's.", "atoms_in_the_cell": {"Bi": 20, "Nb": 14, "O": 65}, "structure": {"method": "A learned potential's quench, last relaxed in r²SCAN+rVV10 by our DFT code.", "cubic_cell_side_angstrom": 11.58, "positions_angstrom": {"Bi": [[11.42, 6.53, 0.56], [3.04, 7.49, 10.81], [8.82, 6.7, 7.11], [2.59, 7.32, 6.21], [9.22, 1.0, 3.82], [1.44, 10.87, 0.5], [3.08, 11.0, 9.07], [2.09, 5.66, 3.01], [11.37, 8.81, 8.78], [8.25, 6.55, 2.81], [11.34, 8.36, 3.88], [5.41, 4.71, 2.02], [8.6, 3.15, 9.26], [6.68, 7.8, 11.39], [2.57, 3.04, 8.81], [4.41, 8.54, 2.81], [0.16, 2.63, 5.89], [5.97, 2.18, 7.08], [8.93, 10.09, 6.68], [2.43, 1.86, 3.18]], "Nb": [[0.15, 2.53, 0.07], [0.78, 10.96, 5.61], [6.43, 11.28, 9.21], [8.08, 0.34, 0.22], [4.98, 5.6, 8.63], [4.61, 0.07, 1.05], [0.15, 5.3, 8.79], [7.85, 3.95, 5.08], [10.68, 3.99, 2.6], [9.76, 9.29, 0.83], [11.22, 1.09, 8.91], [5.35, 8.57, 7.59], [3.97, 4.29, 5.48], [7.43, 10.08, 2.93]], "O": [[10.71, 0.68, 5.65], [9.78, 3.37, 4.22], [6.57, 8.41, 3.25], [7.67, 2.05, 4.71], [7.02, 4.74, 3.35], [9.88, 11.24, 0.54], [3.53, 2.92, 6.6], [5.61, 6.15, 10.29], [5.99, 11.55, 11.21], [4.26, 5.83, 6.68], [11.4, 5.94, 2.87], [0.86, 0.91, 10.4], [0.82, 10.27, 3.88], [9.32, 9.49, 2.84], [8.48, 8.25, 5.76], [11.19, 6.47, 7.41], [5.66, 3.88, 8.41], [3.94, 7.63, 8.47], [3.77, 3.64, 3.67], [10.05, 4.94, 9.44], [4.88, 0.83, 8.65], [4.54, 1.73, 1.64], [7.92, 10.9, 4.57], [6.68, 6.31, 1.29], [10.24, 2.04, 10.45], [0.85, 3.59, 10.1], [8.93, 7.56, 0.73], [9.34, 8.54, 8.29], [1.64, 1.14, 5.12], [8.08, 10.93, 10.04], [1.23, 4.19, 7.62], [6.67, 10.07, 7.63], [4.37, 6.28, 3.01], [4.47, 8.56, 5.95], [6.43, 7.07, 7.82], [3.29, 5.07, 9.26], [1.35, 1.55, 1.18], [2.33, 5.35, 5.2], [1.08, 1.43, 7.73], [7.82, 2.02, 11.3], [7.94, 3.67, 6.93], [3.07, 10.79, 1.91], [0.83, 3.29, 3.57], [10.13, 2.34, 7.95], [7.71, 0.44, 2.13], [10.72, 8.9, 10.8], [4.71, 8.36, 0.67], [2.01, 10.17, 6.72], [5.56, 10.6, 2.41], [1.9, 6.96, 1.0], [11.39, 8.6, 1.71], [9.27, 4.91, 1.83], [4.9, 9.82, 9.24], [5.86, 4.06, 5.47], [1.92, 7.65, 4.05], [7.74, 9.79, 0.9], [7.39, 1.24, 8.43], [11.01, 9.6, 6.08], [3.29, 0.08, 11.11], [10.76, 10.93, 8.59], [2.09, 9.39, 10.39], [8.81, 5.58, 5.11], [0.41, 4.25, 0.96], [0.87, 6.63, 9.91], [10.4, 2.42, 1.55]]}}, "density": {"method": "The volume that VASP's r²SCAN+rVV10 gave after the learned potential's quench.", "known_error": "It was 4% from the measured density (root mean square) in 45 oxide glasses and dense films.", "g_per_cm3": 6.97}, "thermal_conductivity": {"method": "Calculated by the harmonic theory of Allen and Feldman, in r²SCAN+rVV10 without spin, by our plane-wave PAW DFT code. That relaxed the cell's atoms again at its volume, to 0.003 eV/Å, and found its force constants by perturbation theory, at 500 eV and Γ. They were interpolated to 4×4×4 wavevectors, with the long-ranged forces of the Born charges. A mode's diffusivity sums its couplings to the others by the heat flux, and we gave that sum's delta function a Gaussian's standard deviation of 0.94 meV, which is four spacings of the lower half of the modes. The modes have Bose–Einstein statistics, and the structure is frozen at every temperature. Anharmonicity, the long free paths of sound waves, any electrons' heat and a film's interfaces are left out.", "known_error": "It usually reads low, and it failed its check on films. For about 55 bulk oxide glasses at room temperature, it gave a median 0.8 of the measured value, and 0.65 to 1.1 for eight in ten. About a quarter of those were measured as diffusivities, which we multiplied by our own heat capacities. For 19 oxide and nitride films the median was 0.8 too, but that range was 0.5 to 1.6, and it predicted the changes between one laboratory's films no better than assuming none. In–Zn and In–Ga–Zn oxides read 0.45 to 0.75, and no oxide of Hf or Zr could be checked. Other temperatures are nearly unchecked, and the cold values can be much lower still, as Si₃N₄'s was at 100 K.", "at_300_k_w_per_m_k": 0.582, "along_x_y_and_z_at_300_k_w_per_m_k": [0.587, 0.582, 0.576], "by_temperature_w_per_m_k": {"100 K": 0.299, "150 K": 0.406, "200 K": 0.485, "250 K": 0.541, "300 K": 0.582, "400 K": 0.632, "500 K": 0.66, "600 K": 0.676}}, "dielectric_response": {"method": "Perturbation theory in r²SCAN+rVV10 by our DFT code, on a shifted 2×2×2 mesh, with the ions' part from the harmonic modes at Γ. One soft mode can dominate that part in a cell.", "known_error": "These weren't themselves checked against measurements. In 356 oxide cells both constants were a median 2% above those of a method in VASP, whose static constant erred by about 25% against measured oxides. That one was 1.6 to 1.8 times too high for five of nine films with much La or Zr, and only 0.4 to 0.6 of the four highest measured constants, those of Nb₂O₅, SrTa₂O₆, LaLuO₃ and a bismuth borate.", "electronic_dielectric_constant": 5.0, "static_dielectric_constant": 33.1, "mean_born_charges_e": {"Bi": 4.41, "Nb": 5.75, "O": -2.6}}, "run_times": ["r²SCAN+rVV10 relaxation, perturbation theory with a field and Allen–Feldman sums in our DFT code (99 atoms): 763 s on 16 vCPUs (AMD EPYC)."]}